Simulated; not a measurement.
{"formula": "BiCr(PO4)2", "space_group": "P-3m1", "property": "relaxed structure and formation energy", "method": {"name": "r²SCAN+U (U = 1 eV on Cr)", "program": "dft", "known_error": "On oxides and halides with a U in our tests, it missed measured formation enthalpies by 0.03 eV per atom and volumes by 1% on average. Its competing phases and elements may have used one too. Put on one zero, their energies agreed within 0.13 meV per atom in nine of ten, but about one magnetic run in fifty ended in another state."}, "notes": ["A learned potential took the relaxation's first steps, and DFT finished it. No distortion of lower symmetry was looked for, except any that an order of spins or orbitals brings, so the crystal may be unstable against one.", "The values with spin–orbit coupling rest on a further run, with no atom moved and the spins started along c. All the others leave it out. In our tests on four compounds of Pb, formation energies lay 0.12 eV per atom below measured enthalpies on average without the coupling, and 0.03 below with it.", "The hull is built from a list of measured and predicted phases of these elements, in the same method. Most of those were relaxed by a learned potential and then loosely by DFT, which in a few left the potential's cell as it was.", "The energies of the metals with a U, and of O₂, F₂ and Cl₂, each have a shift that is fitted to measured formation enthalpies.", "A label such as O1 counts that element's sites, in the structure's order.", "Our list of phases has no other structure of this formula, so none was compared.", "Its gap is called direct or indirect in the zone of the magnetic cell, which is twice as large as the crystal's primitive cell and folds its bands.", "In our tests on oxides, the gap in r²SCAN with a U missed measured ones by 0.5 eV on average, and was about as often too wide as too narrow.", "With spin–orbit coupling a gap in r²SCAN+U is usually too narrow, so it needn't be nearer the real one than the gap without.", "r²SCAN+U can choose the wrong magnetic order, or give one to a crystal that really has none."], "values": {"formation_energy_eV_per_atom": -2.261, "energy_above_hull_meV_per_atom": 67, "band_gap_eV": 3.43, "gap_is_direct": false, "least_direct_gap_eV": 3.46, "density_g_per_cm3": 5.07, "volume_Å3_per_atom": 12.31, "magnetic_order": "antiferromagnetic", "kind_of_order_is_decided_in_this_method": true, "net_moment_μB_per_formula_unit": 0.0, "formation_energy_with_spin_orbit_eV_per_atom": -2.214, "band_gap_with_spin_orbit_eV": 2.86, "dimensions_of_bonding": 3, "is_polar": false, "nearest_neighbours_Å": {"P–O": 1.52, "Cr–O": 1.96, "Bi–O": 2.5}, "neighbours": {"Bi": "12 O (6 at 2.50 and 6 at 2.94 Å)", "Cr": "6 O at 1.96 Å [CrO₆ octahedron, angles 82 to 98°]", "P": "4 O (1 at 1.52 and 3 at 1.54 Å)", "O1": "1 P at 1.52 Å and 3 Bi at 2.94 Å", "O2": "1 P at 1.54 Å, 1 Cr at 1.96 Å (P–O–Cr 158°) and 1 Bi at 2.50 Å"}, "shortest_distances_of_other_pairs_Å": {"Bi–Cr": 3.29}, "lowest_mixture_of_other_formulas": [{"formula": "BiPO4", "space_group": "P2_1/c", "share_of_atoms": 0.5, "formation_energy_eV_per_atom": -2.187, "structure_is_from": "the Materials Project"}, {"formula": "CrPO4", "space_group": "Imma", "share_of_atoms": 0.5, "formation_energy_eV_per_atom": -2.47, "structure_is_from": "the Materials Project"}], "energy_above_that_mixture_meV_per_atom": 67}, "structure": {"cell": {"a": 5.089, "c": 6.587}, "sites": [["Bi", "1a", 0, 0, 0], ["Cr", "1b", 0, 0, 0.5], ["P", "2d", "1/3", "2/3", 0.2313], ["O", "2d", "1/3", "2/3", 0.0004], ["O", "6i", 0.1679, 0.8321, 0.3053]], "relaxed_in": "r²SCAN+U (U = 1 eV on Cr)", "before_relaxation": {"source": "a calculated one from the Alexandria database", "space_group": "P-3m1", "cell": {"a": 5.139, "c": 6.686}, "sites": [["Bi", "1a", 0, 0, 0], ["Cr", "1b", 0, 0, 0.5], ["P", "2d", "1/3", "2/3", 0.2295], ["O", "2d", "1/3", "2/3", 0.0004], ["O", "6i", 0.168, 0.832, 0.3032]]}}, "notes_on_the_results": {"notes": ["Through its 12 O, Bi shares faces with 2 Cr, and edges with 6 Bi and 6 P. Through its 6 O, Cr shares faces with 2 Bi, and corners with 6 P. Through its 4 O, P shares edges with 3 Bi, and corners with 3 Cr.", "The formation energy is relative to rhombohedral Bi, Cr's fitted energy, black P (measured enthalpies usually start from red P or else from white P, which lies higher) and O₂'s fitted energy.", "Occupations of the d shells' natural orbitals, out of 1 for each spin, with U = 1 eV on Cr: Cr, majority 0.98, 0.97 × 2, 0.27 × 2 and minority 0.22 × 2, 0.09 × 3."]}, "run_times": {"relaxation_and_ground_state": ["The learned potential PET-OMat, first guess at the structure, which DFT may not use (12 atoms): 9 s on 4 vCPUs (AMD EPYC).", "r²SCAN+U single point, 7 runs (spin-polarised): from 7 s (12 atoms, 48 k-points, light settings) to 19 s (12 atoms, 288 k-points) on 4 vCPUs (AMD EPYC), summing to 79 s.", "r²SCAN+U single point (24 atoms, 144 k-points, spin-polarised): 16 s on 16 vCPUs (AMD EPYC).", "r²SCAN+U relaxation (12 atoms, 72 k-points, spin-polarised, 6 steps): 17 s on 4 vCPUs (AMD EPYC).", "r²SCAN+U single point (12 atoms, 48 k-points, light settings): 6 s on 4 vCPUs (AMD EPYC).", "r²SCAN+U single point with band energies, 3 runs (24 atoms, spin-polarised): from 8 s (24 k-points, bands at 11 k-points) to 29 s (144 k-points, bands at 81 k-points) on 16 vCPUs (AMD EPYC), summing to 58 s.", "r²SCAN+U+SOC single point with band energies, 2 runs (24 atoms, 24 k-points): 67 s (bands at 11 k-points) and 13 min (with a search for the band edges over many further k-points) on 16 vCPUs (AMD EPYC).", "Together these used 4.3 vCPU-hours."]}}